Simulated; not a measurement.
{"material": "amorphous SiO₂/largely crystalline HfO₂ with an oxide layer of 75% Rb and 25% U", "family": "dipole layers between amorphous silica and largely crystalline hafnia", "design": {"dopant": "Rb", "codopant": "U", "share": 25}, "added_cations_1e14_per_cm2": {"Rb": 5.44, "U": 1.81}, "method": "Learned potentials made this structure. NEP89 quenched the two films, and PET-MAD relaxed them, and then, with every mass set to 25 u, melted the middle of the stack at 5000 K, held it at 3200 K for 4.5 ps, cooled it to 1400 K in 9 ps and then to 100 K, and relaxed it. r²SCAN at 500 eV (PAW, Γ point, dipole correction) then relaxed it for up to 12 steps, towards 0.12 eV/Å. Atoms tagged 0 stayed where the potentials put them, and those tagged 2 moved as one body. The undoped stacks' and crystalline oxides' values were calculated beforehand in the DFT code, with the same PAW files. A threshold shift is the vacuum step of a blank, which is the same stack with a layer of HfO₂, less this stack's.", "check_against_measurements": "This method missed its check: for six elements, differences between mean shifts were 0.32 V off, where 0.25 was allowed and predicting no change gives 0.44. That supports a large change's direction, and not its size. The other quantities are unchecked. No measured shift was compared for Rb. No measured shift was compared for U.", "limits": "There is no silicon channel, gate metal or fixed charge, and the layer was put at the interface by hand. The potentials have no explicit long-range electrostatics. PET-MAD's energies favour large dipoles more than r²SCAN's do, so it probably exaggerates differences between layers. The slab's free faces can set its gap. The melt's height is fixed by an assumed volume for each oxide, which the added thickness mostly repeats.", "note": "This is one small glass. Its step scatters from glass to glass by 0.6 to 1.2 V, depending on the layer, so only the mean of many is a prediction. A state's shares are as the DFT code divides it among the atoms, and another division would give other shares.", "zero_of_the_shifts": "The blank only adds HfO₂ to HfO₂, which should shift nothing, yet its vacuum step lies 0.26 ± 0.05 V from that of the stack with no layer, for an unknown cause. So the zero of these shifts is unsure by about that much, and those from the blank were mostly more negative than the measured ones.", "threshold_shift_of_all_cells_V": {"mean": -1.321, "standard_error": 0.109, "cells": 113, "mean_from_the_stack_with_no_layer": -1.048}, "r2SCAN": {"vacuum_step_hafnia_less_silica_eV": -1.006, "slab_gap_eV": 0.759, "highest_filled_state_shares": {"O": 0.94, "Si": 0.05, "Hf": 0.0, "Rb": 0.01, "U": 0.0}, "lowest_empty_state_shares": {"O": 0.08, "Si": 0.0, "Hf": 0.0, "Rb": 0.0, "U": 0.91}, "threshold_shift_V": -0.553, "largest_force_left_eV_per_angstrom": 0.108, "dopants": {"Rb": {"effective_coordination_number": 6.18, "oxygen_bond_angstrom": 2.99, "share_of_its_oxygens_on_Si": 0.77, "share_of_its_oxygens_on_Hf": 0.19}, "U": {"effective_coordination_number": 4.06, "oxygen_bond_angstrom": 1.985, "share_of_its_oxygens_on_Si": 0.22, "share_of_its_oxygens_on_Hf": 0.56}}, "Si_O_Si_bridges": 44, "oxygens_on_one_Si": 8, "O_O_bonds": 0}, "structure_from_the_learned_potentials": {"cell_angstrom": [10.5, 10.5, 30.0], "elements": "O O Si O O O O Si Si O O Si O O O Si O O Si Si Si O O Si O O O Si O O Si Si O O O O O Si Si O O O Si Si O O Si O O Si O O O O O O O O O Si O Si Si O O O O Si Si O O Si O Hf O Hf O Hf Hf O O Hf Hf O O O O Hf O O O O O O O Hf O Hf O Hf O Hf O O Hf O O Hf O O O Hf O Hf O O O O O Hf O O O Hf O O O O Hf Hf O Hf Hf Hf O O O Hf O O O O O Hf Rb O O U O Rb U Rb O O Rb Rb O Rb O O O", "tags": "01110100010100111001001000001100110001001010111011101010000110101111011111221112112122221122211211111212211122222222111112111212122112122221122211111111111111111", "positions_angstrom": [[2.293, 9.936, 7.304], [7.669, 1.007, 10.241], [4.248, 3.964, 14.998], [2.369, 5.567, 10.944], [10.026, 10.475, 7.509], [10.319, 5.863, 12.143], [7.614, 9.796, 6.2], [3.198, 8.731, 6.71], [0.568, 2.601, 8.777], [6.163, 3.06, 12.294], [9.346, 1.275, 5.412], [4.189, 0.043, 12.001], [1.461, 1.271, 8.785], [9.196, 4.045, 5.544], [7.757, 3.225, 14.474], [6.765, 5.411, 9.814], [4.053, 4.096, 13.388], [6.15, 9.936, 8.356], [1.002, 10.329, 8.204], [7.584, 3.569, 12.914], [3.392, 6.002, 7.586], [3.493, 7.612, 7.863], [7.847, 5.149, 12.779], [0.441, 7.893, 5.91], [5.853, 1.203, 6.394], [0.282, 7.858, 7.551], [1.754, 5.787, 7.652], [6.083, 5.442, 6.851], [8.094, 6.228, 10.402], [4.064, 1.573, 12.63], [0.398, 6.431, 8.362], [9.341, 2.633, 6.333], [7.514, 3.866, 9.73], [3.756, 3.327, 10.836], [2.081, 8.043, 5.638], [0.166, 2.857, 7.235], [4.703, 9.292, 6.228], [2.962, 4.395, 9.927], [6.062, 10.117, 6.74], [10.09, 9.16, 5.328], [4.32, 2.384, 15.517], [6.029, 2.026, 8.855], [2.759, 2.459, 16.093], [9.2, 10.286, 6.104], [0.966, 9.413, 9.557], [1.542, 3.721, 9.43], [1.264, 9.515, 11.206], [9.614, 5.577, 7.766], [0.069, 10.25, 11.9], [4.553, 3.062, 12.219], [9.774, 2.46, 9.699], [6.267, 6.156, 8.294], [2.677, 4.075, 15.627], [4.55, 5.86, 6.385], [2.706, 10.251, 11.405], [10.116, 6.56, 5.398], [7.469, 5.895, 6.078], [5.995, 3.833, 6.855], [8.076, 2.392, 7.313], [6.209, 0.602, 9.56], [5.435, 4.89, 15.527], [9.087, 5.544, 6.189], [8.299, 2.573, 10.332], [3.85, 4.76, 8.556], [1.524, 7.952, 11.755], [1.817, 1.295, 15.497], [5.518, 5.431, 10.75], [1.06, 6.492, 11.281], [6.465, 2.39, 7.337], [8.624, 2.756, 11.94], [0.287, 6.707, 9.876], [8.671, 6.324, 11.972], [2.753, 4.639, 21.017], [6.353, 3.44, 19.254], [4.579, 0.478, 22.662], [8.071, 1.74, 24.241], [8.346, 2.202, 19.254], [0.983, 6.126, 20.497], [1.109, 0.081, 17.046], [6.317, 2.891, 24.67], [2.653, 2.288, 17.684], [6.206, 8.498, 19.436], [9.817, 4.325, 23.139], [7.934, 4.79, 18.85], [4.578, 5.728, 22.657], [9.824, 0.449, 24.615], [1.068, 0.483, 22.658], [4.573, 6.987, 24.238], [1.122, 4.821, 18.877], [9.734, 7.168, 20.813], [9.826, 8.14, 24.668], [8.074, 8.456, 22.855], [4.576, 8.454, 22.85], [5.715, 1.67, 19.526], [0.884, 7.659, 18.98], [4.572, 1.74, 24.241], [6.387, 4.457, 20.985], [4.466, 5.936, 20.477], [7.56, 0.189, 16.102], [2.587, 3.38, 19.394], [6.084, 9.657, 21.04], [1.068, 1.74, 24.24], [2.786, 7.101, 20.552], [1.068, 3.207, 22.849], [1.07, 6.991, 24.235], [2.817, 9.76, 20.976], [10.08, 9.942, 20.782], [9.827, 3.635, 18.853], [6.328, 0.45, 24.613], [4.571, 3.202, 22.846], [2.82, 5.698, 24.6], [9.824, 9.577, 23.142], [8.067, 5.733, 22.658], [2.819, 4.321, 23.136], [8.068, 3.206, 22.85], [1.062, 5.731, 22.655], [3.041, 1.853, 20.608], [4.59, 7.284, 18.851], [6.227, 6.983, 20.806], [9.606, 8.671, 19.296], [4.563, 9.779, 18.889], [2.821, 8.138, 24.666], [9.908, 9.598, 17.435], [4.571, 0.463, 20.548], [9.749, 4.614, 20.789], [6.322, 5.698, 24.614], [0.7, 2.455, 19.833], [6.321, 8.14, 24.672], [2.834, 8.577, 18.984], [6.327, 9.573, 23.144], [8.079, 0.482, 22.66], [1.205, 0.709, 20.645], [8.059, 5.993, 20.544], [6.32, 4.325, 23.141], [10.14, 1.705, 17.463], [9.819, 2.892, 24.668], [2.821, 0.448, 24.609], [8.073, 6.988, 24.242], [2.82, 2.889, 24.666], [4.502, 4.347, 19.073], [6.868, 2.993, 17.18], [1.073, 8.457, 22.844], [9.818, 5.699, 24.61], [2.824, 9.573, 23.141], [1.022, 2.19, 12.557], [8.376, 7.756, 12.511], [8.113, 6.195, 15.576], [7.575, 4.588, 16.209], [4.793, 9.55, 13.044], [8.084, 10.294, 13.131], [8.227, 0.941, 17.638], [4.681, 10.08, 15.635], [7.718, 9.893, 18.902], [1.652, 10.392, 18.907], [8.68, 8.852, 9.804], [0.656, 6.49, 16.051], [7.974, 7.448, 19.019], [5.413, 6.928, 12.956], [5.179, 0.179, 10.673], [9.486, 4.2, 16.897], [2.341, 8.991, 16.976]]}, "structure_after_r2SCAN": {"cell_angstrom": [10.5, 10.5, 30.0], "elements": "O O Si O O O O Si Si O O Si O O O Si O O Si Si Si O O Si O O O Si O O Si Si O O O O O Si Si O O O Si Si O O Si O O Si O O O O O O O O O Si O Si Si O O O O Si Si O O Si O Hf O Hf O Hf Hf O O Hf Hf O O O O Hf O O O O O O O Hf O Hf O Hf O Hf O O Hf O O Hf O O O Hf O Hf O O O O O Hf O O O Hf O O O O Hf Hf O Hf Hf Hf O O O Hf O O O O O Hf Rb O O U O Rb U Rb O O Rb Rb O Rb O O O", "tags": "01110100010100111001001000001100110001001010111011101010000110101111011111221112112122221122211211111212211122222222111112111212122112122221122211111111111111111", "positions_angstrom": [[2.293, 9.936, 7.304], [7.704, 1.012, 10.204], [3.748, 3.88, 14.96], [2.367, 5.56, 10.937], [10.026, 10.475, 7.509], [10.312, 5.798, 12.11], [7.614, 9.796, 6.2], [3.198, 8.731, 6.71], [0.568, 2.601, 8.777], [6.02, 3.136, 12.297], [9.346, 1.275, 5.412], [4.199, -0.032, 11.966], [1.461, 1.271, 8.785], [9.196, 4.045, 5.544], [7.45, 3.313, 14.504], [6.745, 5.421, 9.814], [3.754, 3.959, 13.344], [6.15, 9.936, 8.356], [1.002, 10.329, 8.204], [7.444, 3.602, 12.919], [3.392, 6.002, 7.586], [3.493, 7.612, 7.863], [7.826, 5.152, 12.762], [0.441, 7.893, 5.91], [5.853, 1.203, 6.394], [0.282, 7.858, 7.551], [1.754, 5.787, 7.652], [6.083, 5.442, 6.851], [8.084, 6.229, 10.394], [4.017, 1.486, 12.606], [0.398, 6.431, 8.362], [9.341, 2.633, 6.333], [7.496, 3.871, 9.746], [3.712, 3.279, 10.794], [2.081, 8.043, 5.638], [0.166, 2.857, 7.235], [4.703, 9.292, 6.228], [2.952, 4.391, 9.914], [6.062, 10.117, 6.74], [10.09, 9.16, 5.328], [3.801, 2.327, 15.557], [6.029, 2.026, 8.855], [2.209, 2.417, 16.05], [9.2, 10.286, 6.104], [0.937, 9.41, 9.551], [1.532, 3.736, 9.406], [1.276, 9.502, 11.19], [9.614, 5.577, 7.766], [0.133, 10.274, 11.932], [4.429, 2.992, 12.208], [9.788, 2.506, 9.748], [6.267, 6.156, 8.294], [2.132, 3.988, 15.445], [4.55, 5.86, 6.385], [2.761, 10.156, 11.294], [10.116, 6.56, 5.398], [7.469, 5.895, 6.078], [5.995, 3.833, 6.855], [8.076, 2.392, 7.313], [6.233, 0.603, 9.553], [4.855, 4.875, 15.548], [9.087, 5.544, 6.189], [8.289, 2.588, 10.349], [3.85, 4.76, 8.556], [1.491, 7.934, 11.753], [1.313, 1.214, 15.463], [5.495, 5.466, 10.74], [1.048, 6.471, 11.274], [6.465, 2.39, 7.337], [8.494, 2.738, 11.988], [0.281, 6.706, 9.873], [8.675, 6.303, 11.953], [2.023, 4.606, 20.994], [5.608, 3.403, 19.202], [3.823, 0.427, 22.632], [7.315, 1.688, 24.211], [7.688, 2.122, 19.151], [0.257, 6.104, 20.489], [0.484, 0.031, 16.985], [5.561, 2.84, 24.64], [2.018, 2.354, 17.635], [5.458, 8.476, 19.392], [9.061, 4.274, 23.109], [7.206, 4.749, 18.819], [3.822, 5.676, 22.627], [9.068, 0.398, 24.586], [0.312, 0.432, 22.628], [3.817, 6.936, 24.208], [0.415, 4.796, 18.884], [8.99, 7.128, 20.786], [9.071, 8.089, 24.638], [7.318, 8.404, 22.825], [3.82, 8.403, 22.82], [5.001, 1.663, 19.603], [0.152, 7.635, 18.965], [3.816, 1.689, 24.211], [5.654, 4.413, 20.94], [3.737, 5.897, 20.45], [7.024, 0.194, 15.93], [1.866, 3.341, 19.388], [5.35, 9.614, 21.001], [0.313, 1.689, 24.21], [2.057, 7.068, 20.531], [0.312, 3.156, 22.819], [0.314, 6.94, 24.205], [2.057, 9.711, 20.943], [9.335, 9.911, 20.691], [9.121, 3.63, 18.876], [5.572, 0.398, 24.583], [3.815, 3.15, 22.816], [2.065, 5.647, 24.571], [9.068, 9.526, 23.112], [7.311, 5.682, 22.628], [2.064, 4.27, 23.106], [7.313, 3.155, 22.821], [0.307, 5.68, 22.625], [2.291, 1.81, 20.594], [3.844, 7.245, 18.815], [5.481, 6.947, 20.77], [8.87, 8.611, 19.25], [3.825, 9.76, 18.864], [2.065, 8.086, 24.637], [9.239, 9.613, 17.44], [3.827, 0.42, 20.534], [9.01, 4.573, 20.771], [5.566, 5.647, 24.584], [-0.021, 2.392, 19.76], [5.565, 8.088, 24.642], [2.114, 8.537, 18.964], [5.571, 9.522, 23.114], [7.323, 0.431, 22.63], [0.471, 0.655, 20.606], [7.303, 5.961, 20.524], [5.564, 4.273, 23.111], [9.474, 1.683, 17.273], [9.063, 2.84, 24.638], [2.065, 0.397, 24.579], [7.317, 6.936, 24.212], [2.064, 2.838, 24.636], [3.778, 4.317, 19.04], [6.234, 2.946, 17.126], [0.318, 8.406, 22.814], [9.062, 5.648, 24.581], [2.068, 9.522, 23.112], [0.921, 2.275, 12.495], [8.453, 7.742, 12.508], [7.439, 6.211, 15.603], [6.973, 4.58, 16.238], [4.763, 9.474, 13.03], [8.028, 10.265, 13.133], [7.619, 0.889, 17.523], [4.144, 9.98, 15.55], [6.916, 9.852, 18.712], [1.017, 10.422, 18.84], [8.674, 8.837, 9.788], [0.142, 6.367, 15.995], [7.232, 7.412, 19.001], [5.359, 6.856, 12.982], [5.254, 0.162, 10.703], [8.873, 4.269, 16.938], [1.644, 8.909, 16.948]]}, "run_times": ["melt and quench of 2 cells with the learned potential PET-MAD, 64 runs (161 atoms): 2,244 to 7,553 s each on 4 vCPUs (AMD EPYC, Intel Xeon).", "r²SCAN relaxation, 122 runs (161 atoms): 326 to 2,683 s each on 16 vCPUs (AMD EPYC, Intel Xeon).", "HSE06 single point, 2 runs (161 atoms): 611 to 837 s each on 16 vCPUs (AMD EPYC)."]}